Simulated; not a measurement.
{"formula": "Sr2InReN4", "space_group": "P-1", "property": "band gap under pressure", "method": {"name": "r²SCAN, from cells of slightly less and more volume with the shape and atoms relaxed, at 0 K", "program": "dft", "known_error": "In our tests of r²SCAN on nine mostly stiff crystals without moments, the gap's dE/d ln V was on average 1.0 eV from the measured one and its dE/dP 7 meV per GPa, though a soft crystal's error per GPa can be many times that."}, "notes": ["The slopes leave out spin–orbit coupling, which can change them.", "The remaining notes are on the crystal's structure and ground state.", "The gap in r²SCAN is typically 20 to 30% too narrow, by our tests."], "caution": "Some of these results are doubtful; see the notes after them.", "values": {"gap_slope_with_pressure_meV_per_GPa": -43.1, "gap_slope_with_log_volume_eV": 2.45, "least_direct_gap_slope_with_log_volume_eV": null, "hydrostatic_bulk_modulus_GPa": 56.8}, "structure": {"cell": {"a": 5.744, "b": 6.172, "c": 8.278, "alpha": 87.12, "beta": 85.4, "gamma": 89.6}, "sites": [["Sr", "2i", 0.2055, 0.226, 0.0237], ["Sr", "2i", 0.2258, 0.2116, 0.5356], ["In", "2i", 0.2869, 0.6882, 0.225], ["Re", "2i", 0.2603, 0.7138, 0.705], ["N", "2i", 0.0801, 0.4791, 0.773], ["N", "2i", 0.1517, 0.9475, 0.8059], ["N", "2i", 0.2462, 0.7833, 0.4877], ["N", "2i", 0.4356, 0.3412, 0.2618]], "relaxed_in": "r²SCAN", "starting_structure": "a guess, made by putting other elements into another crystal's structure, and relaxing or resizing it with learned potentials"}, "ground_state": {"method": "r²SCAN", "program": "dft", "energy_above_hull_meV_per_atom": 0, "band_gap_eV": 1.65, "band_gap_with_spin_orbit_eV": 1.63, "magnetic_order": "none"}, "notes_on_the_results": {"notes": ["With 2% less and more volume (steps of 0.02 in ln V), and the shape and atoms relaxed, the pressure changes by +1.17 and −1.10 GPa, which is a bulk modulus of 56.8 GPa. Each 1% of volume changes a by 0.17%, b by 0.59% and c by 0.23%, and the angles too.", "The r²SCAN gap changes by −52 meV when squeezed and by +46 meV when stretched, so dE/d ln V is 2.45 eV and dE/dP is −43.1 meV per GPa.", "The least direct gap changes by −23 meV when squeezed and by +12 meV when stretched. Those make no single slope. The squeezed side alone gives a dE/d ln V of 1.13 eV and the stretched side 0.60, and neither counts as a result."]}, "run_times": {"this_property": ["r²SCAN relaxation in a fixed cell, 9 runs (16 atoms, 140 k-points): from 16 s (4 steps) to 1.8 min (6 steps) on 16 vCPUs, summing to 8.6 min.", "r²SCAN single point with band energies, 3 runs (16 atoms, 36 k-points, bands at 85 k-points): 14 to 19 s each on 16 vCPUs (Intel Xeon), summing to 49 s.", "Together these used 2.5 vCPU-hours."]}}